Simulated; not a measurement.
{"formula": "FeB2O4", "space_group": "P-1", "property": "magnetic ordering temperature, exchange couplings and magnons", "method": {"name": "r²SCAN+U (U = 2.5 eV on Fe) fit to collinear orders' energies, with a classical Monte Carlo", "program": "The DFT code and UppASD 6.0.2", "known_error": "On oxides and fluorides with a U it was mostly too low, and came within a quarter of the measured ordering temperature for 7 of 9 in our first test but only 1 of 11 in a second, where it gave 0.1 to 2 times the measured one, and it was far too high for a ferromagnetic iodide."}, "notes": ["The couplings are from the energies of collinear orders, with the relaxed crystal held. 26 runs were made, in cells of up to 28 atoms. The k-meshes have 40 to 80 points.", "The magnons are from linear spin-wave theory without anisotropy.", "The Curie–Weiss temperature is much rougher than an ordering temperature, and can have the wrong sign where couplings compete.", "A coupling's neighbours are the number of such pairs that an atom of its first site has, on average.", "With the same couplings, quantum spins S would have mean-field and Curie–Weiss temperatures (S + 1)/S times as large as these classical ones.", "With a U the couplings and magnons may still be too strong. Classical spins order too low, which can hide that in the temperature.", "The remaining notes are on the crystal's structure and ground state.", "In our tests on oxides, the gap in r²SCAN with a U missed measured ones by 0.5 eV on average, and was about as often too wide as too narrow.", "r²SCAN+U can choose the wrong magnetic order, or give one to a crystal that really has none."], "values": {"neel_temperature_K": 34, "mean_field_temperature_K": 92, "curie_weiss_temperature_K": -65, "model_keeps_the_order": true, "magnon_bandwidth_meV": 13, "fastest_magnon_speed_km_per_s": 3.5, "slowest_magnon_speed_km_per_s": 1.3, "mean_spins_with_what_they_induce_μB": {"Fe": 4.0}, "chief_couplings": [{"pair": "Fe–Fe", "distance_Å": 2.84, "neighbours": 1, "spins": "opposed", "J_meV": -16.0}, {"pair": "Fe–Fe", "distance_Å": 2.89, "neighbours": 1, "spins": "parallel", "J_meV": 4.7}, {"pair": "Fe–Fe", "distance_Å": 4.43, "neighbours": 1, "spins": "opposed", "J_meV": -0.05}, {"pair": "Fe–Fe", "distance_Å": 4.43, "neighbours": 2, "spins": "opposed", "J_meV": 0.04}, {"pair": "Fe–Fe", "distance_Å": 5.5, "neighbours": 2, "spins": "opposed", "J_meV": -1.1}, {"pair": "Fe–Fe", "distance_Å": 5.57, "neighbours": 2, "spins": "opposed", "J_meV": -0.8}, {"pair": "Fe–Fe", "distance_Å": 5.66, "neighbours": 2, "spins": "parallel", "J_meV": -0.25}, {"pair": "Fe–Fe", "distance_Å": 5.92, "neighbours": 1, "spins": "opposed", "J_meV": -0.4}, {"pair": "Fe–Fe", "distance_Å": 5.93, "neighbours": 1, "spins": "parallel", "J_meV": -0.6}]}, "structure": {"cell": {"a": 4.434, "b": 5.5, "c": 5.657, "alpha": 120.13, "beta": 89.89, "gamma": 105.55}, "sites": [["Fe", "2i", 0.255, 0.5054, 0.1626], ["B", "2i", 0.121, 0.1231, 0.4184], ["B", "2i", 0.3775, 0.8759, 0.797], ["O", "2i", 0.0215, 0.2059, 0.6975], ["O", "2i", 0.0374, 0.7812, 0.728], ["O", "2i", 0.462, 0.2177, 0.4403], ["O", "2i", 0.4789, 0.7933, -0.0043]], "relaxed_in": "r²SCAN+U (U = 2.5 eV on Fe)", "starting_structure": "a calculated one from the Materials Project"}, "ground_state": {"method": "r²SCAN+U", "program": "dft", "energy_above_hull_meV_per_atom": 17, "magnetic_order": "antiferromagnetic"}, "notes_on_the_results": {"notes": ["They are fitted to E = −Σ J e·e over pairs of unit vectors, so a positive J favours parallel spins. There are 15 couplings, out to 7.2 Å, which take in those of longer bonds. Of the couplings, 6 are too small to tell from none, and taken as none. The fit has no separate term for 7 bonds within that reach, the shortest at 6.43 Å, so their couplings are either missing or taken in by others. The fit misses the energies by 0.03 meV per spin, where those energies span 25 meV per spin.", "All of one atom's couplings add up to: Fe +23.7 meV. In such a sum each counts as positive where it favours this order. In the model, parallel spins lie 20 meV per spin above this order, with the structure held.", "In the model this order is stable against every small turn, so no spiral, canting or other order lies lower."]}, "run_times": {"this_property": ["r²SCAN+U single point, 24 runs (28 atoms, spin-polarised): from 12 s (40 k-points) to 38 s (48 k-points) on 16 vCPUs (AMD EPYC), summing to 7.2 min.", "r²SCAN+U single point, 2 runs (14 atoms, 80 k-points, spin-polarised): 23 to 49 s each on 4 vCPUs (AMD EPYC).", "UppASD, classical Heisenberg Monte Carlo temperature scan with the model's ground state and spin waves (4 spins and 26 couplings per cell, supercells of some thousands of spins): 21 s on 16 vCPUs (AMD EPYC).", "Together these used 2.1 vCPU-hours."]}}